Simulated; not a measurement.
{"formula": "C16H10N4O2", "space_group": "P-1", "property": "band gap", "method": {"name": "HSE06, without phonons or spin–orbit coupling, but for the values that name the coupling", "program": "dft", "known_error": ""}, "notes": ["HSE06's band edges were sought on its k-mesh, at points where the ground state's bands lie at or near their edges, and where its own levels pointed to a narrower gap. So a place that symmetry doesn't fix is usually taken from those bands, and is only rough.", "Coordinates of k are in the reciprocal axes of the conventional cell."], "values": {"band_gap_eV": 3.96, "gap_type": "indirect", "valence_top_at": "zone-boundary point k = (0.5, 0.5, 0.5)", "conduction_bottom_at": "near k = (0.2, 0.08, −0.39)", "least_direct_gap_eV": 3.99, "least_direct_gap_at": "near k = (0.39, 0.24, −0.18)", "band_gap_with_spin_orbit_eV": 3.96}, "structure": {"cell": {"a": 7.29, "b": 7.567, "c": 11.962, "alpha": 75.01, "beta": 83.36, "gamma": 80.7}, "sites": [["C", "2i", 0.0348, 0.4505, 0.1482], ["C", "2i", 0.0421, 0.6945, 0.8711], ["C", "2i", 0.0812, 0.1727, 0.0876], ["C", "2i", 0.1473, 0.2883, 0.4674], ["C", "2i", 0.2101, 0.0987, 0.4679], ["C", "2i", 0.2217, 0.992, 0.3873], ["C", "2i", 0.2265, 0.4646, 0.127], ["C", "2i", 0.2266, 0.3412, 0.7791], ["C", "2i", 0.2459, 0.6347, 0.1532], ["C", "2i", 0.2648, 0.1524, 0.7496], ["C", "2i", 0.2701, 0.0174, 0.5796], ["C", "2i", 0.2733, 0.1823, 0.0678], ["C", "2i", 0.2933, 0.8069, 0.4217], ["C", "2i", 0.3441, 0.8325, 0.6145], ["C", "2i", 0.3484, 0.3274, 0.0873], ["C", "2i", 0.3533, 0.729, 0.5333], ["H", "2i", 0.0276, 0.0561, 0.0729], ["H", "2i", 0.0876, 0.3986, 0.3989], ["H", "2i", 0.1893, 0.7043, 0.855], ["H", "2i", 0.1753, 0.0515, 0.301], ["H", "2i", 0.3018, 0.7197, 0.3617], ["H", "2i", 0.3635, 0.0737, 0.0368], ["H", "2i", 0.3719, 0.6948, 0.1488], ["H", "2i", 0.3934, 0.7723, 0.6996], ["H", "2i", 0.4071, 0.5835, 0.5578], ["H", "2i", 0.4969, 0.334, 0.073], ["O", "2i", 0.3248, 0.0148, 0.8202], ["O", "2i", 0.3525, 0.4278, 0.7797], ["N", "2i", 0.0447, 0.3939, 0.8137], ["N", "2i", 0.0864, 0.7173, 0.1883], ["N", "2i", 0.1646, 0.3234, 0.5668], ["N", "2i", 0.2393, 0.1582, 0.6371]], "relaxed_in": "r²SCAN+rVV10", "starting_structure": "a measured one from the Crystallography Open Database"}, "ground_state": {"method": "r²SCAN+rVV10", "program": "dft", "energy_above_hull_meV_per_atom": 279, "band_gap_eV": 3.22, "magnetic_order": "none"}, "notes_on_the_results": {"notes": ["Spin–orbit coupling doesn't change the gap in r²SCAN on this structure, and so is taken not to change HSE06's."]}, "run_times": {"this_property": ["HSE06 single point with band energies (64 atoms, 12 k-points, bands at 8 k-points): 27 s on 32 vCPUs (Intel Xeon).", "r²SCAN single point, 2 runs (64 atoms): 18 s (18 k-points) and 34 s (75 k-points) on 16 vCPUs (Intel Xeon).", "r²SCAN single point with band energies, 3 runs (64 atoms, 18 k-points): from 14 s (bands at 61 k-points) to 50 s (bands at 96 k-points) on 16 vCPUs, summing to 83 s.", "r²SCAN+SOC single point with band energies (64 atoms, 18 k-points, with a search for the band edges over many further k-points): 49 s on 16 vCPUs (Intel Xeon).", "Together these used 63 vCPU-minutes.", "Of these, the runs added for a study of the band edges with spin–orbit coupling (methods run: r²SCAN, r²SCAN+SOC) used 49 vCPU-minutes.", "A calculation may also rest on runs that weren't added for it."]}}